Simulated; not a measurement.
{"formula": "RbAg2ZnF5", "space_group": "Immm", "property": "electric field gradients and quadrupole couplings", "method": {"name": "r²SCAN", "program": "dft", "known_error": "In our tests on 74 crystals, 83 quadrupole couplings of various elements lay typically 10% from the measured ones, and within 25% four times in five, though small ones can be far off."}, "notes": ["The gradients are for atoms at rest. Vzz is the tensor's principal value of largest size. A coupling is the size of eQVzz/h, for the isotope's tabulated quadrupole moment Q (Stone, IAEA, INDC(NDS)-0833, 2021). A site's number counts its element's sites in the structure's order.", "The remaining notes are on the crystal's structure and ground state.", "r²SCAN puts Cu's and Ag's filled d levels too high, so such a compound's gap is typically 1 to 2 eV too narrow, and can close."], "caution": "Some of these results are doubtful; see the notes after them.", "values": {"sites": {"Rb": {"Vzz_1e21_V_per_m2": 4.23, "asymmetry": 0.05, "isotope": "87Rb", "quadrupole_coupling_size_MHz": 13.7, "highest_NQR_line_MHz": 6.83}, "Ag": {"Vzz_1e21_V_per_m2": 4.4, "asymmetry": 0.71}, "Zn": {"Vzz_1e21_V_per_m2": -0.94, "asymmetry": 0.21, "Vzz_axis": "along c", "isotope": "67Zn", "quadrupole_coupling_size_MHz": 2.77, "highest_NQR_line_MHz": 0.822}, "F1": {"Vzz_1e21_V_per_m2": 7.08, "asymmetry": 0.84}, "F2": {"Vzz_1e21_V_per_m2": 6.54, "asymmetry": 0.18}}}, "structure": {"cell": {"a": 4.001, "b": 5.955, "c": 11.45}, "sites": [["Rb", "2a", 0, 0, 0], ["Ag", "4j", 0.5, 0, 0.2822], ["Zn", "2c", 0.5, 0.5, 0], ["F", "2d", 0.5, 0, 0.5], ["F", "8l", 0, 0.2348, 0.3719]], "relaxed_in": "r²SCAN", "starting_structure": "a calculated one from the Alexandria database"}, "ground_state": {"method": "r²SCAN", "program": "dft", "energy_above_hull_meV_per_atom": 39, "magnetic_order": "none"}, "notes_on_the_results": {"notes": ["Where the asymmetry is near 1, Vzz's sign and axis say little."]}, "run_times": {"this_property": ["r²SCAN single point with electric field gradients (9 atoms, 320 k-points): 16 s on 4 vCPUs (Intel Xeon)."]}}